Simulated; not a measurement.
{"formula": "YIr", "space_group": "Pm-3m", "property": "relaxed structure and ground state", "method": {"name": "SCAN", "program": "VASP 6.6.1", "in_general": "The crystal is relaxed with density functional theory in VASP, a plane-wave PAW code, using SCAN, a meta-GGA functional, with spin. DFT starts from a learned potential's guess (PET-MAD or PET-OMat) where that lies near the starting structure, and from the starting structure too where the guess goes far. A few collinear magnetic orders are tried wherever a moment survives, and the relaxation keeps the starting symmetry unless such an order lowers it. All this is at 0 K, for perfectly ordered crystals, without zero-point energy, spin–orbit coupling, a Hubbard U or long-range dispersion forces. VASP gives the energies, forces and stresses, and our own optimiser moves the atoms and the cell, with the stress corrected for the finite cutoff."}, "notes": ["This is the lowest state found from five collinear starts."], "caution": "Some of these results are doubtful; see the notes after them.", "values": {"volume_Å3_per_atom": 19.6, "density_g_per_cm3": 11.91, "formation_energy_eV_per_atom": -0.938, "band_gap_eV": 0.0, "magnetic_order": "ferromagnetic", "net_spin_moment_μB_per_formula_unit": 0.07, "largest_atomic_spin_moment_μB": 0.08}, "structure": {"cell": {"a": 3.397}, "sites": [["Y", "1a", 0, 0, 0], ["Ir", "1b", 0.5, 0.5, 0.5]], "relaxed_in": "SCAN", "starting_structure": "a measured one from the Crystallography Open Database", "before_relaxation": {"space_group": "Pm-3m", "cell": {"a": 3.4}, "sites": [["Y", "1a", 0, 0, 0], ["Ir", "1b", 0.5, 0.5, 0.5]]}}, "measured": ["Measured at an unlisted temperature: a = 3.400 Å (Zeitschrift für Metallkunde 80, 192, 1989; COD 1523282). The relaxed volume is 0.3% smaller."], "notes_on_the_results": {"notes": ["Relaxed YIr: space group Pm-3m, 2 atoms in the primitive cell, 19.60 Å³ per atom, 11.91 g/cm³", "Neighbours: Y has 8 Ir at 2.94 Å and 6 Y at 3.40 Å. Ir has 8 Y at 2.94 Å and 6 Ir at 3.40 Å.", "Formation energy: −0.938 eV per atom, from hcp Y (space group P6_3/mmc, ferromagnetic in SCAN, unlike the real metal) and fcc Ir (space group Fm-3m).", "Magnetism: ferromagnetic, with a net moment of 0.07 μB per formula unit (μ₀M = 0.022 T). The moments within atomic spheres, whose radii are about 0.4 of each atom's shortest bond and so grow with it, are Ir 0.08 μB. DFT often gives a metal weak moments that the real one lacks, so these may not be real.", "Band gap (SCAN): none, so it is a metal. The density of states at the Fermi level, averaged over about 0.1 eV, is 0.38 per eV per atom. Its spin polarisation is 15%, in favour of the majority spin."]}, "run_times": {"this_calculation": ["VASP, SCAN single point, 9 runs (light settings): from 27 s (2 atoms, 108 k-points, spin-polarised) to 3.2 min (4 atoms, 512 k-points, spin-polarised) on 4 vCPUs (AMD EPYC), summing to 12 min.", "The learned potential PET-OMat, finite-difference Hessian to precondition DFT's relaxation, 3 runs (2 atoms): 9 to 13 s each on 4 vCPUs (AMD EPYC), summing to 32 s.", "VASP, SCAN relaxation, 2 runs (2 atoms, 1,372 k-points, spin-polarised, 3 steps): 3.2 to 3.4 min each on 4 vCPUs (AMD EPYC).", "VASP, SCAN relaxation (2 atoms, 2,916 k-points, spin-polarised, 3 steps): 3.9 min on 16 vCPUs (AMD EPYC).", "VASP, SCAN single point with band energies (2 atoms, 2,916 k-points, bands at 118 k-points, spin-polarised): 3.1 min on 4 vCPUs (AMD EPYC).", "Together these used 2.5 vCPU-hours."]}}